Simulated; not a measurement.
{"formula": "Ba2Cu(AsO4)2", "space_group": "P-1", "property": "magnetic ground state among collinear orders", "method": {"name": "r²SCAN+U (U = 3 eV on Cu)", "program": "dft", "known_error": "It can choose the wrong order, or give one to a crystal that really has none, and on three antiferromagnets of divalent Cu in our tests, r²SCAN with a U made the strongest coupling 1.3 to 1.9 times the measured one. Its competing phases and elements may have used any of our builds. Put on one zero, their energies agreed within 0.13 meV per atom in nine of ten, but about one magnetic run in fifty ended in another state."}, "notes": ["The moments are spins alone, and a site's is that within a sphere whose radius is about 0.4 of its atom's shortest bond.", "A label such as O1 counts that element's sites, in the structure's order.", "In our tests on ten oxides and oxychlorides of divalent Cu, the gap in r²SCAN with a U missed measured ones by 0.4 eV on average, and was from 1.0 too narrow to 0.4 too wide."], "caution": "Some of these results are doubtful; see the notes after them.", "structure": {"cell": {"a": 4.968, "b": 5.537, "c": 7.527, "alpha": 77.66, "beta": 81.15, "gamma": 82.77}, "sites": [["Ba", "2i", 0.2036, 0.4874, 0.6986], ["Cu", "1a", 0, 0, 0], ["As", "2i", 0.3715, 0.0806, 0.2475], ["O", "2i", 0.2124, 0.2344, 0.0611], ["O", "2i", 0.2912, 0.2641, 0.4024], ["O", "2i", 0.2818, 0.9193, 0.8068], ["O", "2i", 0.2812, 0.7895, 0.3085]], "relaxed_in": "r²SCAN+U (U = 3 eV on Cu)", "starting_structure": "a calculated one from the Open Quantum Materials Database"}, "values": {"magnetic_order": "antiferromagnetic", "kind_of_order_is_decided_in_this_method": false, "net_moment_μB_per_formula_unit": 0.0, "site_moments_μB": {"Cu": [0.69, -0.69], "O1": [0.07, -0.07], "O3": [0.06, -0.06]}, "list_of_orders": [{"order": "the ground state's order (spins opposed in all of the Cu–Cu pairs at 4.97 Å, none at 5.54 Å and all at 7.53 Å)", "energy_meV_per_magnetic_atom": -0.5}, {"order": "spins opposed in all of the Cu–Cu pairs at 4.97 Å, none at 5.54 Å and none at 7.53 Å", "energy_meV_per_magnetic_atom": -0.4}, {"order": "spins opposed in all of the Cu–Cu pairs at 4.97 Å, all at 5.54 Å and all at 7.53 Å", "energy_meV_per_magnetic_atom": -0.4}, {"order": "spins opposed in all of the Cu–Cu pairs at 4.97 Å, all at 5.54 Å and none at 7.53 Å", "energy_meV_per_magnetic_atom": -0.3}, {"order": "parallel spins", "energy_meV_per_magnetic_atom": 0}]}, "ground_state": {"method": "r²SCAN+U", "program": "dft", "energy_above_hull_meV_per_atom": 31}, "notes_on_the_results": {"notes": ["By their coarse meshes of k-points, the list's energies can be several meV off.", "The lowest orders that were compared lie within 1 meV per magnetic atom of each other, so in this method the crystal would order only below about 10 K, if at all, unless other pairs of spins couple more strongly.", "The magnetic order is undecided, since the lowest states are too close to rank with confidence. One of them has a net moment of 1.0 μB per formula unit, and the values are for another. Spins are opposed in all of the Cu–Cu pairs at 4.97 Å and in none at 5.54 Å. The spins form alternating (101) layers, 4.3 Å apart.", "This is the lowest state found from 13 collinear starts. The list's distances and energies, per Cu, are from rougher runs with fewer k-points, on the structure relaxed from parallel spins. With the full k-points, and relaxed only where that promised a gain, this state lies 0.5 meV per Cu below parallel spins. Relaxing this order promised next to no gain, so its structure is the one to which the parallel start relaxed. The gap depends on the order: in r²SCAN+U and on the same k-points, another state, with a net moment of 1.0 μB per formula unit, has a gap that is 0.14 eV narrower. The list leaves out further states, from −0.1 up.", "The electrons with a U may settle in several states, and this is the lowest that a search found in this cell."]}}